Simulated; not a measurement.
{"film": "amorphous In–Ga–Zn oxide (In:Ga:Zn = 2:1:2)", "defect": "an oxygen vacancy", "method": "Plane-wave PAW DFT in VASP 6.6.1, with the potentials In_d, Ga_d_GW, Zn, O and H, at 450 eV, in a periodic amorphous cell of about 72 metal atoms, made self-consistent at the one k-point (¼, ¼, ¼). Each run begins with a rough one in PBEsol, which in a charged cell gives a BRMIX warning, as it starts from neutral atoms. Every run is a single point at a structure that r²SCAN relaxed in our DFT code, in a cell that a learned potential had quenched. A defect's structure is a minimum from a search about one site. It needn't be the lowest there, nor its charge the stable one. The cell has one defect for about 100 O, and a uniform background cancels any charge. Its O are matched to the perfect film's by the least movement, which also names any vacant site, and a distance from the defect is from the nearest of that site and its H. r²SCAN and LAK are meta-GGAs, and HSE06 is a screened hybrid. A shift is a core electron's binding energy, as XPS sees it, less its element's mean in the perfect cell. An initial-state shift has no hole, and is that of the depth of r²SCAN's 1s level, for the metals too. A shift with the hole comes from the cost in total energy of taking an electron from one atom's O 1s, In 3d, Ga 2p or Zn 2p shell and out of the cell, while the valence electrons relax, without spin, and the atoms and the other core electrons are held. That cost less the 1s level's depth is set against its mean over eight O, or two atoms of that metal, drawn at random from the perfect cell, and the difference is added to the initial-state shift. A defect's cell is aligned with the perfect one on the levels of the half of the atoms that lie furthest from the defect. The atoms described are any hydroxyl's O, the nearest metal to any H on metal and, where electrons are trapped, the nearby metal or pair of metals whose spheres gain most s electrons in r²SCAN. Beside an H, those must also match the metals that hold the electrons in our DFT code. If that leaves no O or no metal, the most changed one is added, which is that within 4 Å whose 1s level the defect moves most, up or down. In, Ga and Zn count as bonded to O within 2.65, 2.35 and 2.5 Å, and to H within 2.45, 2.2 and 2.25, and H to O within 1.3.", "film's_making": "The film is modelled by 7 cubic, periodic and stoichiometric cells of 161 atoms, with no surface and no hydrogen of their own. A learned potential cooled each from a melt, at 10 K/ps from 1,900 to 700 K, at no pressure. 1 more of this film's cells was dropped for beginning to crystallise. r²SCAN relaxed the cells to zero pressure, though a cube keeps a shear stress of about 1 GPa, and aged them: it put a vacancy (neutral, and +2) or a proton at each O, or a hydride beside each metal atom, relaxed, undid that and relaxed again, and kept any form that was over 0.04 eV lower with no O–O or metal–metal bond. A wider search can still find lower ones. A sputtered or ALD film isn't made so, and its structure may differ.", "known_errors": "An initial-state shift can have the wrong sign beside a defect: in our first 450 or so defects, r²SCAN's hole added 0.4 to 1.0 eV at a hydroxyl, and took 0.3 to 1.0 eV from a metal with trapped electrons, 0.2 ± 0.1 from a hydride's metal and 0.1 ± 0.2 from an O beside a vacancy. Beside a charged defect that was alone, with no free carriers, the shifts would be roughly 0.2 eV higher for each positive charge and lower for each negative one, which can be 100% of them, and that isn't added. The few drawn atoms leave the zero of the shifts with a hole unsure by about 0.04 eV, or 8% of a shift of 0.5 eV. In five defects' cells, a cutoff of 600 eV or four k-points moved r²SCAN's shifts by at most 0.01 eV, or 2% of their mean size. Between gases, such shifts were within about 5% of those of PySCF with all electrons, though each metal had only two or three gases. No larger cell was tried, and no second code has repeated a film.", "lab_check": "Against hydroxyls' measured O 1s shifts in eight crystalline hydroxides and oxyhydroxides, r²SCAN's were 14% (0.16 eV) off on average, mostly too small, which passes our bar of 25%. LAK's and HSE06's were 12% off. In amorphous InGaZnO₄, ZnGa₂O₄ and ZnAl₂O₄, seven separations of O 1s from a metal's line, less the same in that metal's own oxide, were 92% (0.23 eV) off in r²SCAN, which misses that bar, though the sources themselves scatter by 0.1 to 0.3 eV. The shifts of metal–metal bonds in GaSe and InSe had the right sign and were 33% too small, but are too few for a test. No shift at a vacancy or a hydride was checked.", "series": "XPS shifts: oxygen vacancies in amorphous In–Ga–Zn oxide (In:Ga:Zn = 2:1:2)", "cell": {"name": "cell 7, site 71", "atoms_with_no_defect": "In28 Ga14 Zn28 O91", "side_Å": 12.69, "film's_density_g/cm³": 6.03}, "charge": "+2", "metals_about_the_vacant_site_in_the_perfect_film": "In2Ga", "atoms_within_4_Å_of_the_defect_or_described_below,_by_their_numbers_in_this_cell,_xyz_in_Å": "the vacant site: 0.00 0.00 0.00; O 86: -1.55 0.65 -0.85; Ga 37: -1.86 -0.80 0.21; In 6: 1.30 -1.11 1.43; O 96: -0.60 -1.85 1.11; In 26: -0.48 2.42 -0.35; O 87: -2.52 -0.03 1.81; O 103: 0.74 2.66 1.45; O 152: 1.86 -2.49 -0.37; O 132: 1.43 2.53 -1.26; O 134: -0.47 -2.37 -2.14; Ga 38: 1.31 -2.11 -2.10; O 80: 2.56 -0.61 -2.05; O 76: 3.14 -0.42 1.05; O 143: 0.03 0.23 -3.40; O 149: 0.53 -0.42 3.35; Zn 49: 2.43 1.26 -2.36; O 110: -2.87 -2.15 -0.55; In 25: -1.46 -1.36 3.18; O 109: -2.36 3.02 0.37", "about_this_form": ["The film doesn't go back once this defect is undone, so its changes include a lasting rearrangement."], "atoms": [{"line": "O 1s of atom 96", "is": "the most changed O within 4 Å", "neighbours_(and_how_many_O_each_metal_has)": "Ga at 1.88 Å (4 O), In at 2.06 Å (5 O), In at 2.30 Å (6 O)", "from_the_defect_Å": 2.24, "in_the_perfect_film": "Ga at 2.04 Å (5 O), In at 2.21 Å (6 O), In at 2.27 Å (6 O), In at 2.29 Å (6 O)", "moved_from_there_Å": 0.49, "initial-state_shift_in_r²SCAN_eV": 0.44, "of_which_the_change_from_the_perfect_film_eV": 0.75, "shift_with_the_hole_eV": {"r²SCAN": 0.25, "LAK": 0.28, "HSE06": 0.27}}, {"line": "In 3d of atom 6", "is": "the most changed metal within 4 Å", "neighbours": "O at 2.00, 2.06, 2.14, 2.19 and 2.33 Å; nearest metal Zn at 2.84 Å", "from_the_defect_Å": 2.23, "in_the_perfect_film": "O at 2.06, 2.11, 2.19, 2.19, 2.21 and 2.44 Å; nearest metal Zn at 3.01 Å", "moved_from_there_Å": 0.14, "initial-state_shift_in_r²SCAN_eV": 0.38, "of_which_the_change_from_the_perfect_film_eV": 0.73, "shift_with_the_hole_eV": {"r²SCAN": 0.4, "LAK": 0.38, "HSE06": 0.43}}], "other_atoms_within_4_Å": {"columns": "the atom (and its neighbours), its distance from the defect in Å, its initial-state shift in r²SCAN, and the change in that from the perfect film, in eV", "rows": ["O 86 (In2Ga, was InGaZn) 1.88 0.11 0.48", "Ga 37 (4 O, was 5 O) 2.03 -0.07 0.28", "In 26 (5 O, was 4 O) 2.49 0.42 0.11", "O 87 (InGaZn2) 3.11 0.00 0.03", "O 103 (In3Ga) 3.11 0.01 0.14", "O 152 (In3Ga) 3.13 0.35 0.30", "O 132 (InGaZn2) 3.16 0.34 -0.14", "O 134 (InGaZn) 3.23 -0.03 0.16", "Ga 38 (4 O) 3.25 -0.07 -0.15", "O 80 (InGaZn2) 3.34 0.30 -0.19", "O 76 (In3) 3.34 0.07 0.40", "O 143 (InZn2) 3.40 -0.73 0.04", "O 149 (In3Zn) 3.42 0.43 0.30", "Zn 49 (4 O) 3.61 0.16 -0.12", "O 110 (In3Ga) 3.62 0.17 0.38", "In 25 (6 O) 3.75 0.00 0.16", "O 109 (In2Zn) 3.86 0.08 -0.21"]}, "initial-state_shifts_in_r²SCAN_of_the_cell's_90_O": {"mean_change_from_the_perfect_film_of_the_13_within_4_Å_eV": 0.19, "greatest_eV": {"here": 0.93, "at_the_same_sites_in_the_perfect_film": 0.9}, "number_over_+0.8_eV": {"here": 1, "at_the_same_sites_in_the_perfect_film": 1}}, "rough_addition_to_the_shifts_beside_the_defect_if_it_were_alone,_with_no_background_or_free_carriers,_as_a_point_charge_in_the_film's_calculated_static_permittivity_eV": 0.4, "mean_seconds_for_one_hole_on_16_vCPUs,_with_the_last_two_starting_from_r²SCAN's_orbitals": {"the start in PBEsol": 328, "r²SCAN": 474, "LAK": 510, "HSE06": 2519}, "run_times": ["r²SCAN ground state, with core levels and field gradients, in VASP, 2 runs (160 to 161 atoms): 686 to 808 s each on 16 vCPUs (AMD EPYC).", "single points with a core hole in r²SCAN, then LAK, then HSE06, in VASP, 2 runs (160 atoms): 3,547 to 4,121 s each on 16 vCPUs (Intel Xeon).", "LAK ground state, with core levels and field gradients, in VASP (160 atoms): 927 s on 16 vCPUs (AMD EPYC).", "HSE06 ground state, with core levels and field gradients, in VASP (160 atoms): 2,823 s on 16 vCPUs (Intel Xeon)."]}